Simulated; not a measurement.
{"formula": "La6C2NF3", "space_group": "C2/m", "property": "orbital make-up of the electronic states", "method": {"name": "r²SCAN, with Löwdin's projections of the states", "program": "our DFT code", "known_error": "In our tests on 61 crystals, our DFT code and VASP agreed within 0.05 eV on a centre and 1 point on a share nine times in ten, but another choice of orbitals often changes a share by 10 to 60% of itself, and typically moves a centre by 0.1 eV, or by 0.3 for an early metal's d and 0.7 for a metal's p."}, "notes": ["Our DFT code projects the states on free atoms' orbitals, made orthogonal by Löwdin's method, and our own script averages over energy, so counts and shares are approximate.", "A shell's centre is the mean energy of the middle 80% of its filled states, over all its element's atoms, and its marks are the means around their 10% and 90% points. Its count includes its share of the bonds, so a formally empty shell has one too.", "What a shell has below the lowest energy that is counted, as in the 2s bands of N, O and F, is left out, so its count can be short.", "Energies are from the Fermi level, and states are counted down to −12 eV. A shell may have gaps between its marks, so its centre is a mean and needn't be a level. Weight in a distant band can pull a mark far out, and the centre too.", "Densities of states are of both spins, and are converged to about 5%, except beside narrow peaks and in dips. Those at the Fermi level are averaged over about 0.1 eV, so beside a steep edge they take in its tail.", "The rest of the states lies in shells that aren't named, such as most elements' outer s, or in no orbital, as between the atoms. Most metals' empty p shells aren't projected on, so their neighbours' counts and shares take in part of that weight.", "The d shell of La is wide enough to take in part of the neighbours' states, so its weight in the filled states and at the Fermi level can be too high.", "The f shell of La is empty in the free atom, so its count is mixed in from other states, and its weight in the filled states and at the Fermi level depends much on the projection."], "structure": {"cell": {"a": 6.485, "b": 11.253, "c": 6.662, "beta": 108.93}, "sites": [["La", "4i", 0.2551, 0, 0.7736], ["La", "8j", 0.24, 0.1649, 0.2257], ["C", "4g", 0, 0.3338, 0], ["N", "2a", 0, 0, 0], ["F", "2d", 0, 0.5, 0.5], ["F", "4h", 0, 0.176, 0.5]], "relaxed_in": "r²SCAN", "starting_structure": "a calculated one from the Alexandria database"}, "values": {"filled_shells": {"La 5d": {"electrons_per_atom": 1.8, "centre_eV": -2.31, "lower_mark_eV": -8.0, "upper_mark_eV": -0.3}, "La 4f": {"electrons_per_atom": 0.2, "centre_eV": -2.37, "lower_mark_eV": -7.5, "upper_mark_eV": -0.2}, "C 2p": {"electrons_per_atom": 3.0, "centre_eV": -1.88, "lower_mark_eV": -2.3, "upper_mark_eV": -1.6}, "N 2p": {"electrons_per_atom": 3.9, "centre_eV": -3.2, "lower_mark_eV": -3.4, "upper_mark_eV": -2.6}, "F 2p": {"electrons_per_atom": 5.5, "centre_eV": -7.94, "lower_mark_eV": -8.1, "upper_mark_eV": -7.8}}, "states_at_the_fermi_level_per_eV_per_atom": 0.36, "mean_states_per_eV_per_atom_in_ranges_from_the_fermi_level": {"−1.5 to 0 eV": 0.23, "−0.3 to 0 eV": 0.36, "0 to 0.3 eV": 0.37, "0 to 1.5 eV": 0.5}, "shares_at_the_fermi_level_percent": {"La 5d": 80, "La 4f": 11, "C 2p": 3, "F 2p": 2, "N 2p": 1, "the rest": 3}, "states_at_the_fermi_level_per_eV_per_atom_of_its_element": {"La 5d": 0.59, "La 4f": 0.083, "C 2p": 0.056, "N 2p": 0.025, "F 2p": 0.025}}, "ground_state": {"method": "r²SCAN", "program": "our DFT code", "energy_above_hull_meV_per_atom": 31, "magnetic_order": "none"}, "notes_on_the_results": {"notes": ["Within 1.5 eV of the Fermi level the density of states, per eV and atom and averaged over about 0.1 eV, is highest (0.72) at the upper end of that range. Within 1.5 eV of the Fermi level it is lowest (0.094) at −1.30 eV."]}, "run_times": {"this_property": ["Our DFT code, r²SCAN single point with density of states (12 atoms, 294 k-points, 1,584-point k-mesh for the density of states): 43 s on 16 vCPUs (AMD EPYC)."]}}